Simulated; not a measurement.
{"formula": "CsMgAsO4·6H2O", "space_group": "F-43m", "property": "refractive index and optical absorption", "method": {"name": "r²SCAN by independent particles, moved to HSE06's gap, without excitons, local fields, phonons or spin–orbit coupling", "program": "dft", "known_error": "In our tests on 54 crystals with direct gaps over 1.2 eV, it missed the refractive index measured below the gap by 3% on average, while Abbe numbers were about a quarter too high, and absorption near the edge was often only half the measured."}, "notes": ["The onsets share the error of HSE06's gap. In our tests on 19 crystals other than halides to which it gave over 6 eV, HSE06 missed the measured gap, mostly an edge of absorption, by 0.65 eV on average, and was usually too narrow.", "The remaining notes are on the crystal's structure and ground state.", "The gap in r²SCAN is typically 20 to 30% too narrow, by our tests."], "values": {"refractive_index_at_long_wavelengths": 1.51, "electronic_permittivity": 2.29, "refractive_index_at_589_nm": 1.53, "abbe_number": 67, "onset_of_direct_absorption_at_1_per_μm_eV": 6.97, "onset_above_band_gap_eV": 0.8, "onset_of_direct_absorption_at_10_per_μm_eV": 7.41, "direct_absorption_at_589_nm_per_μm": 0, "efficiency_of_an_ideal_solar_cell_0.5_μm_thick_by_direct_absorption_percent": 0.0}, "structure": {"cell": {"a": 10.169}, "sites": [["Cs", "4a", 0, 0, 0], ["Mg", "4c", 0.25, 0.25, 0.25], ["H", "48h", 0.1938, 0.1938, 0.5102], ["As", "4b", 0.5, 0.5, 0.5], ["O", "16e", 0.5961, 0.5961, 0.5961], ["O", "24g", 0.0462, 0.25, 0.25]], "relaxed_in": "r²SCAN", "starting_structure": "a measured one from the Crystallography Open Database"}, "ground_state": {"method": "r²SCAN", "program": "dft", "energy_above_hull_meV_per_atom": 0, "magnetic_order": "none"}, "notes_on_the_results": {"notes": ["Every transition is moved up by 1.18 eV, which makes the least direct gap 6.20 eV, as in HSE06. The band gap in HSE06 is 6.16 eV, and without phonons nothing is absorbed between the two.", "The transition across r²SCAN's least direct gap, at Γ, is forbidden or nearly so: its Kane energy 2|p|²/m is under 0.01 eV. The first transition at that point whose mean Kane energy is 1 eV or more lies 0.78 eV higher.", "Direct absorption that is under 1 per μm, but can still matter in a thick piece, begins at the least direct gap of 6.20 eV.", "Up to 13 eV, the mean ε₂, smoothed, has 5 peaks, of which the lowest in energy and the most prominent are 1.3 at 8.2 eV, 1.0 at 9.2 eV, 2.5 at 10.7 eV and 1.4 at 11.6 eV."]}, "run_times": {"this_property": ["HSE06 single point with band energies (25 atoms, 3×3×3 k-mesh, bands at 3 k-points): 27 s on 16 vCPUs (AMD EPYC).", "r²SCAN single point with independent-particle optics, 2 runs (25 atoms, 4×4×4 k-mesh): 11 s (1 k-point for the optics, 42 empty bands) and 61 s (63 empty bands) on 4 vCPUs (AMD EPYC).", "Together these used 12 vCPU-minutes."]}}